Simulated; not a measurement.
{"formula": "CuCl2", "space_group": "C2/m", "property": "lattice thermal conductivity", "of": {"temperature_K": 600}, "method": {"name": "the phonons' Boltzmann equation with three-phonon, four-phonon and isotope scattering but none by spins, and wave-like tunnelling between branches, on forces from r²SCAN+rVV10", "program": "The DFT code, phono3py 4.13 and FourPhonon 1.3, with our own scripts for the force constants", "known_error": "In our tests near 300 K, some in PBEsol, crystals that were too anharmonic for this method or had imaginary modes came out at 0.3 to 4 times the measured value."}, "notes": ["Wavevectors q are in the reciprocal axes of the conventional cell.", "The remaining notes are on the crystal's structure and ground state.", "Without a U, the gap in r²SCAN+rVV10 of a compound with moments on an open d shell can be several times too narrow.", "r²SCAN+rVV10 can choose the wrong magnetic order, or give one to a crystal that really has none."], "caution": "Some of these results are doubtful; see the notes after them.", "structure": {"cell": {"a": 6.756, "b": 3.289, "c": 6.544, "beta": 118.97}, "sites": [["Cu", "2a", 0, 0, 0], ["Cl", "4i", 0.2715, 0, 0.7626]], "relaxed_in": "r²SCAN+rVV10", "starting_structure": "a measured one from the Crystallography Open Database"}, "values": {"conductivity_W_per_m_K": null}, "ground_state": {"method": "r²SCAN+rVV10", "program": "dft", "energy_above_hull_meV_per_atom": 0, "magnetic_order": "antiferromagnetic"}, "notes_on_the_results": {"notes": ["The conductivity isn't settled, since at 600 K the calculated widths of its phonons are on average 12.6% of their frequencies, and we trust this perturbation theory only up to 8%. Without four-phonon scattering, whose calculated rates are unsure once they are so high, the mean width would be 4.2%. The fitted force constants give no imaginary phonon.", "The solution itself came to 2.16 W/(m K), as a mean over directions. That and the figures below may be far off, and count as no values. In our tests, crystals that were too anharmonic mostly came out at 0.4 to 0.9 times their measured conductivities, but CuI at 4 times. The force constants were fitted to the forces in 76 randomly displaced supercells, with Born charges found by perturbation theory with PBEsol+U, on the crystal as relaxed in that, with a U of 7 eV on Cu.", "By direction, the solution came to 0.72 W/(m K) along a, 5.39 along b and 0.39 along c, and its principal values are 0.35, 0.73 and 5.39. The lowest lies 9° from the normal to a and b. The lowest isn't settled, since much of it is tunnelling between modes, which this method overestimates across weakly bound layers or chains.", "The forces are those of the antiferromagnetic state that was calculated, at 0 K. Its spins then have less symmetry than the crystal, so the fit averages the force constants over their domains, and misses the harmonic forces by 1.3%. Heat that the spins carry is left out, and so is their scattering of phonons. That scattering would lower the lattice's part, above all where the spins are disordered. In our test at 300 K, MnF₂, MnO and MnTe, and NiO and Fe₂O₃ with a U, came out at 0.7 to 1.4 times their measured conductivities, but Cr₂O₃ at 3.4 times.", "The heat capacity is 1.92 MJ/(m³ K). In displacements as large as classical thermal motion's, the cubic forces are 30% of the harmonic ones. The strongest bonds set that figure, which says little of a loosely held atom. Over all the modes, most of which carry little heat, the phonons' widths are on average 12.6% of their frequencies, and would be 4.2% without four-phonon scattering. Four-phonon collisions make 34% of the scattering of those that carry the heat.", "Half of the heat is carried by phonons below 60 cm⁻¹, and nine tenths below 147, in a spectrum that reaches 326 and whose widest gap runs from 226 to 264. Half is carried by free paths of over 7.9 nm, in modes that hold 2.1% of the heat capacity. Half is carried by phonons that are faster than 3.4 km/s, and half by those that live longer than 2.4 ps. These medians follow whichever modes still carry the heat, so more scattering can raise them.", "By frequency, 29% of the heat is carried below 40 cm⁻¹, and from there, in steps of 20 cm⁻¹, the shares are 21, 11, 6, 12, 8, 6 and 2%, with 4% above 180. By branch, counted from the lowest at each wavevector, the first 6 carry 9, 22, 39, 16, 10 and 2%, and the other 3 together 2%.", "These are the 8 modes with the largest shares of the heat on this mesh of 5,566 wavevectors, each with its number of equivalent wavevectors, its frequency, speed and lifetime, and their joint share: branch 3 at q = (0, 1/23, 0), ×2, 27 cm⁻¹, 6.0 km/s, 47 ps, 3.4%; branch 3 at q = (0, 1/23, 1/11), ×4, 28 cm⁻¹, 5.7 km/s, 19 ps, 2.4%; branch 3 at q = (1/11, 1/23, 0), ×4, 29 cm⁻¹, 5.5 km/s, 16 ps, 1.8%; branch 3 at q = (1/11, 1/23, −1/11), ×4, 29 cm⁻¹, 5.5 km/s, 14 ps, 1.7%; branch 3 at q = (1/11, 2/23, 0), ×4, 54 cm⁻¹, 5.7 km/s, 14 ps, 1.3%; branch 3 at q = (0, 2/23, 1/11), ×4, 53 cm⁻¹, 5.7 km/s, 13 ps, 1.3%; branch 3 at q = (1/11, 2/23, −1/11), ×4, 54 cm⁻¹, 5.7 km/s, 13 ps, 1.2%; branch 3 at q = (0, 2/23, 0), ×2, 53 cm⁻¹, 5.8 km/s, 16 ps, 0.9%. The modes nearest Γ also stand for the longer waves that the mesh misses, so their shares, and those of the lowest frequencies, depend on the mesh. The four-phonon rates are sampled at random, so the lifetime and share of a mode that is scattered mostly that way can be far off.", "It would be 88% higher without four-phonon scattering, the same with one isotope of each element, and 5% lower by relaxation times, which treat every collision as resisting the flow. The rise without four-phonon scattering is more than those collisions' share suggests, partly since it rests on modes with little other scattering, which are sampled coarsely. Tunnelling between modes gives 6% of it, or 0.13 W/(m K), which is left out of the shares of the heat above. Our own correction for the longest sound waves, which phono3py's mesh samples poorly, gives 5% of the conductivity. In grains of 100 nm, whose walls scatter every phonon, it is 1.82 W/(m K), or 84% as much. That includes 0.14 W/(m K) of tunnelling, which was calculated again with the walls' scattering added to the modes' widths. Of the heat in those grains, tunnelling aside, half is carried below 70 cm⁻¹ and nine tenths below 153, and the lowest three branches carry 65%. Tunnelling isn't calculated again for the mean values without four-phonon scattering and with one isotope of each element, but is held at 0.13 W/(m K).", "By the fitted force constants, the lowest optical mode at Γ is 100 cm⁻¹, moving the atoms mostly along a, with 53% of its kinetic energy on Cu and 47% on Cl; and the lowest mode of the waves that double the cell, at q = (0, 0, 1/2), is 23 cm⁻¹, moving the atoms mostly along b, with 52% of its kinetic energy on Cl and 48% on Cu. Under 40 cm⁻¹ the fit can be off by tens of cm⁻¹, and can hide a weak instability. A mode can be low because its atoms are heavy, so these shares needn't show which atom is held most loosely.", "At 600 K its phonons are strongly damped. Heat then also shifts their frequencies, which is left out, and can change the value by a third or more.", "A separate calculation of its harmonic spectrum, by frozen waves, found no imaginary mode at its own wavevectors.", "The remaining notes are on the crystal's structure and ground state.", "Learned potentials relaxed some other structures of this formula and put them higher, and DFT didn't calculate them, so one may still be lower.", "A non-collinear magnetic order, of which none was calculated, is likely to be lower."]}, "run_times": {"this_property": ["Drawing of randomly displaced supercells: 1 s on 4 vCPUs (AMD EPYC).", "r²SCAN+rVV10 single point, 80 runs (spin-polarised): from 10 s (36 atoms, 2×2×2 k-mesh) to 50 s (60 atoms, 12 k-points) on 16 vCPUs, summing to 33 min.", "PBEsol+U single point, 4 runs (12 atoms, spin-polarised): from 8 s (24 k-points, light settings) to 16 s (45 k-points) on 4 vCPUs (AMD EPYC), summing to 49 s.", "PBEsol+U search for the lowest filling of the orbitals, 2 runs (12 atoms, 12 k-points, spin-polarised, light settings): 5 to 10 s each on 4 vCPUs (AMD EPYC).", "PBEsol+U relaxation, 3 runs (12 atoms, spin-polarised): from 11 s (75 k-points, 2 steps) to 20 s (80 k-points, 9 steps) on 16 vCPUs (AMD EPYC), summing to 47 s.", "PBEsol+U single point with band energies, 3 runs (12 atoms, 160 k-points, spin-polarised): from 14 s (bands at 30 k-points) to 25 s (bands at 98 k-points) on 16 vCPUs, summing to 59 s.", "PBEsol+U DFPT permittivity and Born charges with their ground state (12 atoms, 96 k-points, 294-point k-mesh for the density and further k-points of its own for the field's response, spin-polarised): 2.9 min on 16 vCPUs (AMD EPYC).", "phono3py and FourPhonon, phonon Boltzmann transport with three-phonon scattering and randomly sampled four-phonon processes, after a fit of force constants to given forces (3 atoms, 5,566 three-phonon q-points): 13 min on 16 vCPUs (AMD EPYC).", "Together these used 14 vCPU-hours."]}}